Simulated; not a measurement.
{"formula": "Ta6Ru5Pt", "space_group": "Immm", "property": "electric field gradients and quadrupole couplings", "method": {"name": "r²SCAN", "program": "dft", "known_error": "These runs use's own PAW data, which differ from the ground state's."}, "notes": ["The gradients are for atoms at rest. Vzz is the tensor's principal value of largest size. A coupling is the size of eQVzz/h, for the isotope's tabulated quadrupole moment Q (Stone, IAEA, INDC(NDS)-0833, 2021). A site's number counts its element's sites in the structure's order.", "Spin–orbit coupling is left out, which can move the gradients at and beside Ta and Pt. In our tests it moved some heavy elements' by next to nothing, and Bi's in Bi₂Se₃ by over half.", "We haven't compared a gradient at Pt with measurement, so the known error doesn't cover it."], "caution": "Some of these results are doubtful; see the notes after them.", "values": {"sites": {"Ta1": {"Vzz_1e21_V_per_m2": 0.91, "asymmetry": 0.43, "isotope": "181Ta", "quadrupole_coupling_size_MHz": 69.8, "highest_NQR_line_MHz": 14.7}, "Ta2": {"Vzz_1e21_V_per_m2": 3.9, "asymmetry": 0.12, "isotope": "181Ta", "quadrupole_coupling_size_MHz": 299, "highest_NQR_line_MHz": 63.9}, "Ru1": {"Vzz_1e21_V_per_m2": -2.33, "asymmetry": 0.05, "isotope": "101Ru", "quadrupole_coupling_size_MHz": 25.9, "highest_NQR_line_MHz": 7.77}, "Ru2": {"Vzz_1e21_V_per_m2": 1.71, "asymmetry": 0.12, "isotope": "101Ru", "quadrupole_coupling_size_MHz": 19.1, "highest_NQR_line_MHz": 5.7}, "Ru3": {"Vzz_1e21_V_per_m2": 2.86, "asymmetry": 0.21, "isotope": "101Ru", "quadrupole_coupling_size_MHz": 31.8, "highest_NQR_line_MHz": 9.45}, "Pt": {"Vzz_1e21_V_per_m2": 8.38, "asymmetry": 0.22, "Vzz_axis": "along b"}}}, "structure": {"cell": {"a": 4.213, "b": 7.105, "c": 12.698}, "sites": [["Ta", "4g", 0, 0.2365, 0], ["Ta", "8l", 0, 0.2559, 0.3321], ["Ru", "2b", 0, 0.5, 0.5], ["Ru", "4i", 0, 0, 0.1731], ["Ru", "4j", 0.5, 0, 0.3427], ["Pt", "2c", 0.5, 0.5, 0]], "relaxed_in": "r²SCAN", "starting_structure": "a calculated one from the Alexandria database"}, "ground_state": {"method": "r²SCAN", "program": "dft", "energy_above_hull_meV_per_atom": 92, "magnetic_order": "none"}, "notes_on_the_results": {"notes": ["By Löwdin's projections in the DFT code, Pt's d orbitals hold 8.81 electrons, and dxy + dx²−y² − (dxz + dyz)/2 − dz² is −0.04, with z along the axis of Vzz. These counts move charge from anions to cations, so they compare only between sites with like neighbours, and to about 0.03 electron. A positive imbalance makes Vzz more positive, but uneven p orbitals, which aren't counted, often outweigh it.", "The gradient at Pt is what is left of large parts that cancel.", "At Ta1, Ta2, Ru1, Ru2 and Ru3, a coarser mesh of k-points may change the gradient by up to a quarter, or by 0.04 × 10²¹ V/m² where it is small."]}, "run_times": {"this_property": ["r²SCAN single point with electric field gradients (12 atoms, 1,080 k-points): 1.9 min on 4 vCPUs (Intel Xeon).", "r²SCAN single point with electric field gradients on a coarser k-mesh as a check (12 atoms, 480 k-points): 48 s on 4 vCPUs (Intel Xeon).", "r²SCAN single point (12 atoms, 480 k-points): 15 s on 16 vCPUs (Intel Xeon).", "Together these used 15 vCPU-minutes."]}}